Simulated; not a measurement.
{"material": "amorphous SiO₂/largely crystalline HfO₂ with an oxide layer of 75% Yb and 25% Mg", "family": "dipole layers between amorphous silica and largely crystalline hafnia", "design": {"dopant": "Mg", "codopant": "Yb", "share": 75}, "added_cations_1e14_per_cm2": {"Mg": 1.81, "Yb": 5.44}, "method": "Learned potentials made this structure. NEP89 quenched the two films, and PET-MAD relaxed them, and then, with every mass set to 25 u, melted the middle of the stack at 5000 K, held it at 3200 K for 4.5 ps, cooled it to 1400 K in 9 ps and then to 100 K, and relaxed it. r²SCAN in VASP at 420 eV (PAW, Γ point, dipole correction) then relaxed it for up to 12 steps, towards 0.12 eV/Å. Atoms tagged 0 stayed where the potentials put them, and those tagged 2 moved as one body. A threshold shift is the vacuum step of a blank, which is the same stack with a layer of HfO₂, less this stack's. The learned potential is poor for open 4f shells, so it melted Lu in place of Yb, and only the DFT relaxation tells the two apart. There Yb is trivalent, with its 4f electrons held in the core, so their levels are left out of the gap. Our DFT code has no PAW file of Eu, Gd or Yb with 4f in the core, so VASP calculated these cells. The undoped ones are our DFT code's.", "check_against_measurements": "This method missed its check: for six elements, differences between mean shifts were 0.32 V off, where 0.25 was allowed and predicting no change gives 0.44. That supports a large change's direction, and not its size. The other quantities are unchecked. No measured shift was compared for Yb.", "limits": "There is no silicon channel, gate metal or fixed charge, and the layer was put at the interface by hand. The potentials have no explicit long-range electrostatics. PET-MAD's energies favour large dipoles more than r²SCAN's do, so it probably exaggerates differences between layers. The slab's free faces can set its gap. The melt's height is fixed by an assumed volume for each oxide, which the added thickness mostly repeats.", "note": "This is one small glass. Its step scatters from glass to glass by 0.6 to 1.2 V, depending on the layer, so only the mean of many is a prediction. A state's shares are of its weight inside VASP's PAW spheres, and another division would give other shares.", "zero_of_the_shifts": "The blank only adds HfO₂ to HfO₂, which should shift nothing, yet its vacuum step lies 0.26 ± 0.05 V from that of the stack with no layer, for an unknown cause. So the zero of these shifts is unsure by about that much, and those from the blank were mostly more negative than the measured ones.", "threshold_shift_of_all_cells_V": {"mean": -0.277, "standard_error": 0.067, "cells": 126, "mean_from_the_stack_with_no_layer": -0.003}, "r2SCAN": {"vacuum_step_hafnia_less_silica_eV": -1.899, "slab_gap_eV": 4.129, "highest_filled_state_shares": {"O": 0.92, "Si": 0.0, "Hf": 0.02, "Yb": 0.05, "Mg": 0.0}, "lowest_empty_state_shares": {"O": 0.14, "Si": 0.0, "Hf": 0.86, "Yb": 0.0, "Mg": 0.0}, "threshold_shift_V": 0.872, "largest_force_left_eV_per_angstrom": 0.097, "dopants": {"Mg": {"effective_coordination_number": 3.82, "oxygen_bond_angstrom": 1.964, "share_of_its_oxygens_on_Si": 0.38, "share_of_its_oxygens_on_Hf": 0.62}, "Yb": {"effective_coordination_number": 5.24, "oxygen_bond_angstrom": 2.205, "share_of_its_oxygens_on_Si": 0.55, "share_of_its_oxygens_on_Hf": 0.5}}, "Si_O_Si_bridges": 39, "oxygens_on_one_Si": 18, "O_O_bonds": 0}, "structure_from_the_learned_potentials": {"cell_angstrom": [10.5, 10.5, 29.0], "elements": "O Si O Si O O O O O O Si O Si O O O O Si O Si O O O Si O O Si O O O O Si Si Si O O Si O Si O O O O O O O Si Si Si O Si O Si Si O Si O O O O Si O Si Si O O O O O O Si O O Hf O O O O O O O Hf O O Hf O O Hf Hf Hf Hf O O O O O Hf O O O O O Hf O Hf Hf Hf O Hf O Hf Hf O O O Hf O Hf Hf O O O O Hf O O O O O O Hf O O Hf O O Hf O O Hf Hf O O O O O Yb O O Mg Mg Yb O O Yb Yb O O Yb O Yb O O", "tags": "1000110001011011010110111001100111110001110011100010011110000100000001001121121222111222111222112121122121211221121121122122122221122211211222111111111111111111111", "positions_angstrom": [[1.396, 3.181, 10.438], [8.499, 0.38, 6.643], [6.005, 5.307, 8.235], [9.253, 5.872, 7.178], [4.319, 4.911, 12.388], [6.826, 3.862, 10.306], [2.183, 1.842, 8.424], [8.112, 10.235, 8.086], [0.698, 2.908, 6.504], [10.283, 7.805, 10.884], [9.8, 2.844, 7.351], [8.46, 3.459, 12.301], [1.001, 1.834, 9.565], [5.594, 0.103, 7.617], [2.483, 5.782, 10.803], [5.732, 1.348, 12.671], [1.512, 9.627, 8.092], [0.846, 0.636, 14.214], [10.091, 1.973, 8.687], [9.626, 6.61, 9.98], [4.343, 4.294, 9.87], [7.318, 10.379, 5.631], [6.593, 0.755, 10.153], [4.076, 5.503, 10.906], [0.28, 9.926, 13.293], [7.854, 5.862, 6.346], [1.434, 7.113, 6.329], [4.671, 0.513, 15.719], [3.233, 8.598, 9.939], [1.994, 0.681, 6.064], [9.397, 4.352, 7.717], [4.498, 9.936, 16.882], [4.02, 5.296, 13.923], [1.211, 4.717, 10.802], [2.777, 5.358, 17.719], [6.082, 8.876, 9.329], [5.011, 2.874, 6.428], [5.503, 6.865, 6.128], [4.252, 7.87, 6.136], [2.212, 1.44, 13.851], [4.21, 8.437, 16.412], [0.859, 0.611, 10.531], [9.069, 6.907, 8.442], [4.816, 9.271, 5.42], [0.848, 8.033, 16.191], [4.93, 6.866, 10.705], [6.799, 6.385, 13.947], [2.5, 8.381, 8.484], [2.096, 2.129, 6.819], [8.59, 2.023, 6.621], [4.865, 8.462, 10.341], [5.71, 4.23, 5.847], [5.738, 3.947, 9.112], [7.704, 4.613, 11.503], [8.461, 5.858, 10.797], [6.315, 0.19, 11.695], [6.872, 5.458, 12.637], [1.685, 7.072, 7.948], [0.053, 6.23, 6.21], [9.991, 10.393, 6.337], [1.025, 9.971, 6.562], [6.821, 7.94, 13.79], [6.66, 10.376, 8.799], [6.28, 5.552, 6.634], [3.852, 8.416, 7.603], [5.303, 1.534, 5.546], [3.381, 3.003, 6.394], [5.571, 2.79, 7.973], [1.128, 8.597, 5.734], [7.792, 10.441, 12.382], [5.718, 0.02, 5.994], [2.946, 6.941, 5.643], [4.731, 2.048, 18.699], [8.001, 9.071, 17.949], [6.224, 9.01, 21.76], [7.596, 7.286, 18.696], [4.724, 7.348, 19.235], [6.222, 3.763, 21.761], [0.779, 0.257, 15.844], [7.975, 3.437, 23.572], [7.974, 8.688, 23.573], [4.472, 4.877, 22.055], [0.746, 5.63, 14.929], [2.077, 7.943, 18.452], [9.399, 1.233, 19.502], [9.723, 9.011, 21.757], [0.981, 0.994, 23.52], [7.973, 10.126, 22.047], [0.981, 4.089, 17.975], [2.932, 1.062, 19.377], [6.825, 4.28, 16.026], [9.726, 1.036, 21.566], [4.475, 0.994, 23.519], [2.72, 3.764, 21.762], [9.473, 0.151, 17.737], [8.345, 0.616, 15.229], [4.474, 10.124, 22.048], [6.014, 10.02, 17.784], [0.971, 3.434, 23.58], [3.043, 10.387, 17.707], [1.015, 0.145, 19.606], [6.223, 6.287, 21.57], [2.723, 7.54, 23.152], [4.408, 4.932, 19.977], [2.723, 2.288, 23.147], [9.771, 6.727, 15.764], [9.724, 2.29, 23.148], [8.53, 8.367, 16.192], [0.927, 9.429, 17.71], [0.969, 8.688, 23.574], [0.973, 4.875, 22.054], [9.547, 6.409, 19.389], [9.976, 5.602, 17.579], [2.726, 1.041, 21.56], [7.948, 10.144, 19.855], [2.967, 6.526, 19.472], [4.469, 3.435, 23.576], [6.163, 5.989, 19.376], [9.743, 1.743, 16.294], [9.726, 3.76, 21.761], [7.966, 0.998, 23.517], [0.888, 5.356, 19.816], [0.979, 6.247, 23.524], [0.972, 10.127, 22.047], [8.031, 5.165, 19.967], [2.728, 6.29, 21.567], [2.722, 9.015, 21.765], [9.723, 6.286, 21.57], [7.975, 6.246, 23.525], [7.852, 5.81, 15.131], [6.15, 0.909, 19.421], [6.222, 1.037, 21.561], [4.474, 8.684, 23.573], [6.224, 7.538, 23.152], [10.152, 2.597, 18.304], [9.914, 8.311, 18.685], [9.724, 7.543, 23.149], [7.694, 2.167, 19.363], [6.114, 2.998, 14.755], [6.221, 2.289, 23.145], [7.975, 4.876, 22.052], [4.474, 6.244, 23.529], [2.335, 2.918, 18.878], [4.456, 10.377, 20.047], [5.202, 9.471, 11.595], [0.779, 4.834, 12.371], [2.722, 7.036, 16.25], [0.223, 5.427, 9.778], [3.014, 6.573, 14.051], [10.455, 9.725, 11.342], [4.115, 3.841, 18.374], [7.755, 1.993, 13.647], [3.398, 3.935, 14.56], [8.445, 3.247, 16.099], [4.329, 1.839, 14.233], [8.461, 9.24, 14.144], [5.865, 4.758, 17.724], [10.259, 1.931, 14.169], [0.968, 6.83, 13.066], [0.892, 3.179, 16.21], [1.224, 3.603, 14.179], [9.695, 7.471, 13.888], [5.418, 5.726, 14.716]]}, "structure_after_r2SCAN": {"cell_angstrom": [10.5, 10.5, 29.0], "elements": "O Si O Si O O O O O O Si O Si O O O O Si O Si O O O Si O O Si O O O O Si Si Si O O Si O Si O O O O O O O Si Si Si O Si O Si Si O Si O O O O Si O Si Si O O O O O O Si O O Hf O O O O O O O Hf O O Hf O O Hf Hf Hf Hf O O O O O Hf O O O O O Hf O Hf Hf Hf O Hf O Hf Hf O O O Hf O Hf Hf O O O O Hf O O O O O O Hf O O Hf O O Hf O O Hf Hf O O O O O Yb O O Mg Mg Yb O O Yb Yb O O Yb O Yb O O", "tags": "1000110001011011010110111001100111110001110011100010011110000100000001001121121222111222111222112121122121211221121121122122122221122211211222111111111111111111111", "positions_angstrom": [[1.352, 3.162, 10.459], [8.499, 0.38, 6.643], [6.005, 5.307, 8.235], [9.253, 5.872, 7.178], [3.992, 4.888, 12.3], [6.834, 3.828, 10.292], [2.183, 1.842, 8.424], [8.112, 10.235, 8.086], [0.698, 2.908, 6.504], [10.23, 7.725, 10.895], [9.8, 2.844, 7.351], [8.314, 3.533, 12.452], [0.997, 1.823, 9.563], [5.594, 0.103, 7.617], [2.393, 5.769, 10.528], [5.421, 1.37, 12.552], [1.512, 9.627, 8.092], [0.455, 0.441, 14.119], [10.091, 1.973, 8.687], [9.53, 6.549, 9.983], [4.337, 4.262, 9.841], [7.318, 10.379, 5.631], [6.485, 0.786, 10.116], [3.957, 5.493, 10.807], [0.118, 9.637, 13.195], [7.854, 5.862, 6.346], [1.434, 7.113, 6.329], [4.041, 0.324, 15.539], [3.194, 8.592, 9.935], [1.994, 0.681, 6.064], [9.397, 4.352, 7.717], [3.87, 9.717, 16.683], [3.541, 5.186, 13.804], [1.148, 4.722, 10.732], [2.159, 5.105, 17.552], [6.081, 8.867, 9.337], [5.011, 2.874, 6.428], [5.503, 6.865, 6.128], [4.252, 7.87, 6.136], [1.757, 1.344, 13.773], [3.576, 8.217, 16.229], [0.851, 0.588, 10.521], [9.069, 6.907, 8.442], [4.816, 9.271, 5.42], [0.283, 7.875, 16.017], [4.862, 6.833, 10.65], [6.312, 6.268, 13.886], [2.5, 8.381, 8.484], [2.096, 2.129, 6.819], [8.59, 2.023, 6.621], [4.824, 8.43, 10.302], [5.71, 4.23, 5.847], [5.738, 3.947, 9.112], [7.572, 4.624, 11.541], [8.359, 5.883, 10.873], [6.09, 0.225, 11.627], [6.542, 5.411, 12.546], [1.685, 7.072, 7.948], [0.053, 6.23, 6.21], [9.991, 10.393, 6.337], [1.025, 9.971, 6.562], [6.274, 7.831, 13.757], [6.66, 10.376, 8.799], [6.28, 5.552, 6.634], [3.852, 8.416, 7.603], [5.303, 1.534, 5.546], [3.381, 3.003, 6.394], [5.571, 2.79, 7.973], [1.128, 8.597, 5.734], [7.512, 10.449, 12.378], [5.718, 0.02, 5.994], [2.946, 6.941, 5.643], [4.09, 1.792, 18.532], [7.407, 8.828, 17.79], [5.567, 8.756, 21.549], [6.958, 7.036, 18.494], [4.077, 7.088, 19.049], [5.565, 3.509, 21.55], [0.265, 0.074, 15.741], [7.318, 3.183, 23.361], [7.317, 8.434, 23.362], [3.815, 4.623, 21.844], [0.283, 5.522, 14.848], [1.428, 7.676, 18.298], [8.759, 1.002, 19.301], [9.066, 8.757, 21.546], [0.324, 0.741, 23.309], [7.316, 9.872, 21.836], [0.372, 3.86, 17.794], [2.298, 0.826, 19.193], [6.342, 4.108, 15.915], [9.069, 0.782, 21.354], [3.818, 0.741, 23.308], [2.063, 3.51, 21.551], [8.902, -0.084, 17.583], [7.818, 0.443, 15.146], [3.817, 9.871, 21.836], [5.382, 9.776, 17.593], [0.314, 3.181, 23.369], [2.421, 10.144, 17.542], [0.391, -0.11, 19.447], [5.566, 6.033, 21.359], [2.066, 7.287, 22.94], [3.771, 4.678, 19.782], [2.065, 2.034, 22.936], [9.233, 6.54, 15.618], [9.066, 2.036, 22.937], [8.012, 8.192, 16.058], [0.327, 9.194, 17.57], [0.312, 8.434, 23.363], [0.316, 4.621, 21.843], [8.897, 6.158, 19.194], [9.353, 5.37, 17.4], [2.068, 0.787, 21.348], [7.311, 9.902, 19.666], [2.334, 6.265, 19.289], [3.812, 3.181, 23.364], [5.525, 5.751, 19.184], [9.224, 1.516, 16.152], [9.069, 3.506, 21.55], [7.309, 0.744, 23.306], [0.236, 5.095, 19.637], [0.322, 5.993, 23.312], [0.315, 9.873, 21.835], [7.379, 4.922, 19.777], [2.071, 6.037, 21.356], [2.064, 8.761, 21.554], [9.066, 6.033, 21.359], [7.318, 5.993, 23.314], [7.342, 5.682, 15.078], [5.5, 0.638, 19.211], [5.564, 0.783, 21.35], [3.817, 8.43, 23.362], [5.567, 7.285, 22.941], [9.524, 2.395, 18.141], [9.278, 8.055, 18.522], [9.066, 7.289, 22.938], [7.045, 1.885, 19.092], [5.585, 2.852, 14.707], [5.564, 2.035, 22.934], [7.318, 4.623, 21.841], [3.816, 5.99, 23.318], [1.709, 2.664, 18.666], [3.811, 10.129, 19.852], [5.055, 9.462, 11.548], [0.691, 4.91, 12.282], [2.102, 6.787, 16.105], [0.072, 5.34, 9.741], [2.577, 6.487, 13.96], [10.467, 9.647, 11.233], [3.503, 3.588, 18.168], [7.405, 1.964, 13.637], [2.857, 3.819, 14.364], [7.978, 3.055, 15.737], [3.882, 1.718, 14.057], [7.939, 9.08, 14.031], [5.285, 4.501, 17.567], [9.788, 1.649, 13.999], [0.528, 6.911, 13.041], [0.32, 2.99, 16.032], [0.668, 3.472, 13.996], [9.131, 7.292, 13.763], [4.955, 5.539, 14.627]]}, "run_times": ["melt and quench of 2 cells with the learned potential PET-MAD, 64 runs (163 atoms): 2,110 to 5,695 s each on 4 vCPUs (AMD EPYC, Intel Xeon).", "r²SCAN relaxation in VASP, 128 runs (163 atoms): 940 to 15,876 s each on 16 vCPUs (AMD EPYC, Intel Xeon).", "HSE06 single point in VASP, 4 runs (163 atoms): 1,570 to 2,206 s each on 16 vCPUs (AMD EPYC)."]}